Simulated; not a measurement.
{"formula": "Ca2RuPtSn4", "space_group": "Amm2", "property": "Mössbauer parameters", "of": {"nucleus": "119Sn"}, "method": {"name": "r²SCAN", "program": "dft", "known_error": "In our tests its isomer shifts missed 27 measured ones by 0.12 mm/s on average, and its splittings were typically a quarter off, and too large for tin(II)."}, "notes": ["The parameters are for atoms at rest. Velocities are for the γ ray of 23.87 keV. The splitting has the sign of eQVzz, for the excited level's tabulated quadrupole moment Q of −132 mb (Stone, IAEA, INDC(NDS)-0833, 2021). A site's number counts its element's sites in the structure's order.", "The isomer shift is against CaSnO₃ or SnO₂, from the density at the nucleus by a straight line that is fitted to the measured shifts of 27 sites. How well it ranks similar crystals hasn't been tested.", "Spin–orbit coupling is left out, which can move the gradients at and beside Pt and Sn. In our tests it moved some heavy elements' by next to nothing, and Bi's in Bi₂Se₃ by over half."], "values": {"sites": {"Sn1": {"isomer_shift_mm_per_s": 1.83, "quadrupole_splitting_mm_per_s": -1.49, "Vzz_1e21_V_per_m2": 16.5, "asymmetry": 0.74, "Vzz_axis": "at 80° to its shortest bond (to Ru)"}, "Sn2": {"isomer_shift_mm_per_s": 1.87, "quadrupole_splitting_mm_per_s": -1.06, "Vzz_1e21_V_per_m2": 12.6, "asymmetry": 0.26, "Vzz_axis": "at 74° to its shortest bond (to Ru)"}}, "mean_isomer_shift_mm_per_s": 1.85}, "structure": {"cell": {"a": 7.571, "b": 4.352, "c": 10.93}, "sites": [["Ca", "2a", 0, 0, 0], ["Ca", "2b", 0.5, 0, 0.1344], ["Ru", "2a", 0, 0, 0.2767], ["Pt", "2b", 0.5, 0, 0.8552], ["Sn", "4c", 0.1994, 0, 0.7104], ["Sn", "4c", 0.2934, 0, 0.422]], "relaxed_in": "r²SCAN", "starting_structure": "a calculated one from the Open Quantum Materials Database"}, "ground_state": {"method": "r²SCAN", "program": "dft", "energy_above_hull_meV_per_atom": 9, "magnetic_order": "none"}, "notes_on_the_results": {"notes": ["By Löwdin's projections, Sn1's valence shell holds 1.38 s and 2.78 p electrons, of which the p orbital along the axis of Vzz holds 0.82 electrons, and the two across it 0.98 each on average; Sn2's valence shell holds 1.41 s and 2.80 p electrons, of which the p orbital along the axis of Vzz holds 0.85 electrons, and the two across it 0.98 each on average. These counts move charge from anions to cations, so they compare only between sites with like neighbours, and to about 0.03 electron. In our tests an imbalance of under 0.2 electron followed the gradient poorly. In a few test crystals an s electron was worth about +3.6 mm/s of shift, and a p electron −0.4."]}, "run_times": {"this_property": ["r²SCAN single point with electric field gradients, 2 runs (8 atoms): 19 s (1,080 k-points) and 32 s (2,240 k-points) on 16 vCPUs (AMD EPYC).", "r²SCAN single point (8 atoms, 540 k-points): 40 s on 4 vCPUs (AMD EPYC).", "Together these used 16 vCPU-minutes."]}}